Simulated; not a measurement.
{"material": "amorphous Ba₀.₇Si₀.₃O₀.₉₅N₀.₂₄ on GaN", "family": "amorphous insulators on GaN and silicon carbide", "design": {"channel": "GaN", "host": "Ba", "guest": "Si", "share": 0.3, "nitrogen": 0.2}, "what": "one cell of amorphous Ba₀.₇Si₀.₃O₀.₉₅N₀.₂₄", "formula": "Ba30N10O41Si13", "method": "Quenched from the melt with the learned potential PET-MAD, which also gave the vibrations, and relaxed with its cell in r²SCAN (our DFT code). The gap with vibrations is from one snapshot, so its difference from the gap at rest is noisy. A gap is at Γ. It passes over one filled level for every 20 anions, and up to as many empty ones that are spread over fewer than ten atoms. The optical permittivity is from r²SCAN in VASP.", "check_against_measurements": {"summary": "Barriers for holes were compared with 18 photoemission values from three groups, mostly of simple oxides on GaN. A change of insulator within one group's values was 0.63 eV off, against 1.03 eV for predicting no change, but among the metal oxides alone it was hardly better than predicting no change. Barriers for electrons failed the same check (1.6 eV off, no better than no change), and oxynitrides, the interface's own dipole and the other properties are unchecked.", "properties": {"barrier for holes": {"bar": "missed, with an error in a change of 0.63 eV, where 0.5 was allowed and predicting no change gives 1.03", "least_change_taken_as_resolved": "0.65 eV"}}, "failed": {"barrier for electrons": "an error in a change of 1.63 eV, against a bar of 0.50 and 1.60 for predicting no change"}}, "known_limit": "Against 12 measured cases on GaN and SiC, ten of this method's conduction edges were within about 0.8 eV, as often high as low. MgO's was about 3 eV too low, and that of an oxide of Al and Ti 1.5 eV too high. So a change in the barrier for electrons between insulators was no better than predicting none.", "caveats": ["By our own rule, a cell is partly crystallised if its cations' strongest Bragg peak is over half a perfect crystal's. Glassy ones have 0.15 to 0.4 of it, and some lie between.", "The hybrid's gaps of these glasses can miss those of real films by about 2 eV either way. Silica's is 9.9 eV against a measured 8.9 (Afanas'ev and Stesmans, 2000), and MgO's barriers on GaN are 2.3 eV for holes and 0.1 for electrons, against a measured 1.2 and 2.8 (Supardan and colleagues, 2019)."], "quench_ps": 13.8, "partly_crystallised": false, "gap_ev": {"r2scan": 2.354, "hse06": 3.1, "dielectric_dependent_pbe0": 4.097, "dielectric_dependent_pbe0_with_vibrations": 4.027}, "cations": {"Ba": {"anions_around": 5.567, "median_bond_angstrom": 2.74}, "Si": {"anions_around": 4.0, "median_bond_angstrom": 1.664}}, "largest_force_left_ev_angstrom": 0.048, "structure_from_learned_potential": {"lattice_angstrom": [[12.334, 0.0, 0.0], [0.0, 12.334, 0.0], [0.0, 0.0, 12.334]], "sites_fractional": [["Ba", 0.4517, 0.1925, 0.6431], ["O", 0.7163, 0.0304, 0.9432], ["Ba", 0.7972, 0.8694, 0.8272], ["Ba", 0.607, 0.5047, 0.5324], ["O", 0.3343, 0.8212, 0.2953], ["Ba", 0.7619, 0.563, 0.8245], ["Ba", 0.9895, 0.9985, 0.2673], ["O", 0.9025, 0.813, 0.2037], ["O", 0.5024, 0.7071, 0.0239], ["Si", 0.594, 0.2595, 0.4319], ["Si", 0.6551, 0.7824, 0.6073], ["O", 0.4849, 0.5796, 0.289], ["O", 0.8816, 0.9025, 0.6277], ["Ba", 0.8815, 0.6584, 0.3336], ["O", 0.4084, 0.1344, 0.2813], ["Ba", 0.95, 0.0625, 0.9676], ["O", 0.2385, 0.1709, 0.6142], ["Ba", 0.958, 0.6932, 0.0335], ["O", 0.8582, 0.2775, 0.6666], ["N", 0.7044, 0.2784, 0.5084], ["O", 0.4011, 0.9746, 0.4299], ["Si", 0.8512, 0.7813, 0.5773], ["O", 0.4559, 0.4373, 0.7086], ["Ba", 0.3188, 0.6404, 0.1747], ["Ba", 0.737, 0.8915, 0.1283], ["Si", 0.5425, 0.4439, 0.0285], ["O", 0.1252, 0.4232, 0.4463], ["Ba", 0.1496, 0.657, 0.4791], ["N", 0.9562, 0.7164, 0.5241], ["N", 0.7036, 0.5377, 0.3294], ["Si", 0.1136, 0.4433, 0.3135], ["Ba", 0.0532, 0.698, 0.7415], ["N", 0.8488, 0.1252, 0.1698], ["N", 0.6692, 0.3794, 0.7163], ["Ba", 0.0246, 0.2601, 0.129], ["Si", 0.4815, 0.0579, 0.3585], ["N", 0.5669, 0.4704, 0.8964], ["N", 0.7319, 0.7189, 0.9872], ["Si", 0.6103, 0.5797, 0.2434], ["Ba", 0.3867, 0.5854, 0.8501], ["O", 0.1957, 0.3552, 0.2546], ["Si", 0.6301, 0.6708, 0.0589], ["Ba", 0.0787, 0.9847, 0.5957], ["O", 0.3193, 0.1062, 0.8061], ["O", 0.987, 0.8455, 0.9092], ["Ba", 0.6404, 0.1314, 0.1485], ["O", 0.4101, 0.4598, 0.0536], ["O", 0.9224, 0.2742, 0.9549], ["Ba", 0.5348, 0.7899, 0.368], ["O", 0.1794, 0.8545, 0.7192], ["O", 0.4858, 0.3308, 0.4662], ["O", 0.0142, 0.1293, 0.4379], ["Ba", 0.4222, 0.3591, 0.2559], ["N", 0.6176, 0.536, 0.106], ["O", 0.3104, 0.7965, 0.0322], ["O", 0.961, 0.5624, 0.8667], ["O", 0.5474, 0.1291, 0.4526], ["Ba", 0.1904, 0.9369, 0.8893], ["O", 0.9849, 0.4205, 0.279], ["Ba", 0.7302, 0.2362, 0.9005], ["O", 0.579, 0.3229, 0.0718], ["N", 0.7609, 0.7169, 0.6691], ["O", 0.1032, 0.1061, 0.7765], ["O", 0.7354, 0.8149, 0.4938], ["Ba", 0.2699, 0.4182, 0.6182], ["Si", 0.7267, 0.2741, 0.647], ["N", 0.218, 0.3067, 0.792], ["Ba", 0.339, 0.268, 0.9473], ["Si", 0.4326, 0.8171, 0.9849], ["O", 0.4287, 0.8143, 0.8531], ["Ba", 0.36, 0.8033, 0.6543], ["O", 0.6158, 0.8972, 0.6605], ["Ba", 0.2059, 0.1891, 0.4077], ["Ba", 0.7439, 0.0364, 0.5302], ["Si", 0.2885, 0.905, 0.3864], ["O", 0.5723, 0.9863, 0.2973], ["Ba", 0.5429, 0.0081, 0.8367], ["O", 0.552, 0.7122, 0.5657], ["O", 0.4823, 0.9309, 0.0273], ["O", 0.1246, 0.0749, 0.0869], ["O", 0.6785, 0.1553, 0.692], ["O", 0.1465, 0.569, 0.2842], ["Ba", 0.3016, 0.9923, 0.1464], ["O", 0.6317, 0.7115, 0.1949], ["O", 0.25, 0.611, 0.6737], ["O", 0.615, 0.2728, 0.3038], ["Ba", 0.7687, 0.38, 0.2082], ["Ba", 0.9281, 0.3031, 0.4686], ["Ba", 0.0059, 0.3632, 0.8044], ["O", 0.206, 0.9915, 0.3346], ["Si", 0.2138, 0.1749, 0.7485], ["O", 0.5111, 0.2645, 0.8292], ["O", 0.2398, 0.845, 0.4897], ["Si", 0.5513, 0.3865, 0.7878]]}, "structure_after_r2scan": {"lattice_angstrom": [[11.8, 0.023, 0.044], [0.023, 12.314, 0.066], [0.044, 0.066, 12.792]], "sites_fractional": [["Ba", 0.4575, 0.2036, 0.6444], ["O", 0.7236, 0.033, 0.9428], ["Ba", 0.7964, 0.8678, 0.8247], ["Ba", 0.6127, 0.5036, 0.5363], ["O", 0.3204, 0.8037, 0.3149], ["Ba", 0.7636, 0.5641, 0.8264], ["Ba", 0.9731, 0.9748, 0.3019], ["O", 0.9074, 0.7985, 0.2011], ["O", 0.4911, 0.6986, 0.0137], ["Si", 0.5989, 0.2591, 0.435], ["Si", 0.6458, 0.7803, 0.6076], ["O", 0.4747, 0.5793, 0.2815], ["O", 0.8837, 0.8924, 0.6289], ["Ba", 0.8976, 0.6436, 0.3278], ["O", 0.4166, 0.1372, 0.2804], ["Ba", 0.9526, 0.0677, 0.9791], ["O", 0.2339, 0.1781, 0.6134], ["Ba", 0.9683, 0.6962, 0.0292], ["O", 0.8701, 0.2731, 0.6664], ["N", 0.7008, 0.2759, 0.5234], ["O", 0.4002, 0.9735, 0.419], ["Si", 0.8481, 0.7755, 0.5734], ["O", 0.4598, 0.4445, 0.7087], ["Ba", 0.3092, 0.6397, 0.1711], ["Ba", 0.7419, 0.8854, 0.1148], ["Si", 0.537, 0.4396, 0.0266], ["O", 0.1236, 0.4266, 0.4468], ["Ba", 0.1629, 0.6667, 0.4684], ["N", 0.9543, 0.7103, 0.5156], ["N", 0.7027, 0.5409, 0.3175], ["Si", 0.1135, 0.4414, 0.3187], ["Ba", 0.052, 0.6977, 0.7277], ["N", 0.8728, 0.0976, 0.1696], ["N", 0.6772, 0.3786, 0.7237], ["Ba", 0.0388, 0.2493, 0.1418], ["Si", 0.488, 0.0578, 0.3562], ["N", 0.5648, 0.4671, 0.8987], ["N", 0.7308, 0.7141, 0.9826], ["Si", 0.6042, 0.5811, 0.2342], ["Ba", 0.3723, 0.5799, 0.8468], ["O", 0.2012, 0.3535, 0.2656], ["Si", 0.6238, 0.6664, 0.053], ["Ba", 0.075, 0.9984, 0.6063], ["O", 0.3237, 0.1058, 0.7915], ["O", 0.979, 0.8613, 0.9227], ["Ba", 0.6631, 0.1321, 0.161], ["O", 0.3995, 0.4519, 0.0516], ["O", 0.9161, 0.2898, 0.9813], ["Ba", 0.5401, 0.785, 0.3655], ["O", 0.1715, 0.8596, 0.7233], ["O", 0.4849, 0.3327, 0.4594], ["O", 0.0092, 0.1271, 0.4423], ["Ba", 0.4291, 0.3574, 0.2524], ["N", 0.6122, 0.5329, 0.1025], ["O", 0.2975, 0.8007, 0.0357], ["O", 0.9732, 0.5676, 0.8659], ["O", 0.5499, 0.1274, 0.4509], ["Ba", 0.1926, 0.9441, 0.8868], ["O", 0.9819, 0.4134, 0.2831], ["Ba", 0.7228, 0.2403, 0.9076], ["O", 0.5806, 0.3195, 0.0714], ["N", 0.7553, 0.7105, 0.6644], ["O", 0.0977, 0.1152, 0.7778], ["O", 0.728, 0.8198, 0.4994], ["Ba", 0.2659, 0.4217, 0.6151], ["Si", 0.7324, 0.2721, 0.6557], ["N", 0.2198, 0.312, 0.7853], ["Ba", 0.3267, 0.2584, 0.9511], ["Si", 0.4224, 0.8127, 0.9806], ["O", 0.4105, 0.813, 0.854], ["Ba", 0.3578, 0.8141, 0.6529], ["O", 0.6027, 0.892, 0.6645], ["Ba", 0.2125, 0.1846, 0.411], ["Ba", 0.7428, 0.036, 0.5457], ["Si", 0.2796, 0.9065, 0.3848], ["O", 0.5829, 0.9854, 0.2971], ["Ba", 0.5373, 0.012, 0.8379], ["O", 0.5408, 0.7111, 0.5615], ["O", 0.4835, 0.923, 0.0191], ["O", 0.1838, 0.1188, 0.0498], ["O", 0.6819, 0.1533, 0.7012], ["O", 0.1391, 0.5681, 0.2857], ["Ba", 0.3139, 0.9974, 0.1449], ["O", 0.6202, 0.7119, 0.182], ["O", 0.2472, 0.6181, 0.6642], ["O", 0.6382, 0.2708, 0.314], ["Ba", 0.7763, 0.3898, 0.1963], ["Ba", 0.9257, 0.3058, 0.4716], ["Ba", 0.0034, 0.3583, 0.8165], ["O", 0.2017, 0.9914, 0.3197], ["Si", 0.2133, 0.1807, 0.744], ["O", 0.5092, 0.2662, 0.8285], ["O", 0.2231, 0.869, 0.4933], ["Si", 0.5514, 0.3883, 0.7903]]}, "run_times": ["r²SCAN and HSE06 on the channel's crystal in our DFT code (4 atoms): 11 s on 16 vCPUs (Intel Xeon).", "melt, quench and vibrations of the glass with PET-MAD, 6 runs (94 atoms): 1,918 to 2,191 s each on 4 vCPUs (AMD EPYC).", "r²SCAN relaxation of the glass in our DFT code, 6 runs (94 atoms): 501 to 1,686 s each on 16 vCPUs (AMD EPYC, Intel Xeon).", "levels of the glass in our DFT code, once with HSE06 and twice with dielectric-dependent PBE0, 6 runs (94 atoms): 224 to 385 s each on 16 vCPUs (AMD EPYC, Intel Xeon).", "melt and quench of the insulator on the channel with PET-MAD, 10 runs (285 atoms): 849 to 1,461 s each on 16 vCPUs (AMD EPYC, Intel Xeon).", "r²SCAN relaxation of the stack in our DFT code, 10 runs (375 atoms): 665 to 3,105 s each on 16 vCPUs (AMD EPYC, Intel Xeon)."]}